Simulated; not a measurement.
{"formula": "CaY2Ga2", "space_group": "P4/mbm", "property": "orbital make-up of the electronic states", "method": {"name": "r²SCAN, with Löwdin's projections of the states", "program": "our DFT code", "known_error": "In our tests on 61 crystals, our DFT code and VASP agreed within 0.05 eV on a centre and 1 point on a share nine times in ten, but another choice of orbitals often changes a share by 10 to 60% of itself, and typically moves a centre by 0.1 eV, or by 0.3 for an early metal's d and 0.7 for a metal's p."}, "notes": ["Our DFT code projects the states on free atoms' orbitals, made orthogonal by Löwdin's method, and our own script averages over energy, so counts and shares are approximate.", "A shell's centre is the mean energy of the middle 80% of its filled states, over all its element's atoms, and its marks are the means around their 10% and 90% points. Its count includes its share of the bonds, so a formally empty shell has one too.", "Energies are from the Fermi level, and states are counted down to −17 eV. A shell may have gaps between its marks, so its centre is a mean and needn't be a level. Weight in a distant band can pull a mark far out, and the centre too.", "Densities of states are of both spins, and are converged to about 5%, except beside narrow peaks and in dips. Those at the Fermi level are averaged over about 0.1 eV, so beside a steep edge they take in its tail.", "The rest of the states lies in shells that aren't named, such as most elements' outer s, or in no orbital, as between the atoms. Most metals' empty p shells aren't projected on, so their neighbours' counts and shares take in part of that weight.", "The empty d shell of Ca is projected on for the shares, and not for the counts.", "The d shells of Ca and Y are wide enough to take in part of the neighbours' states, so their weight in the filled states and at the Fermi level can be too high."], "caution": "The crystal's structure or ground state is in some doubt; see the notes after the results.", "values": {"filled_shells": {"Y 4d": {"electrons_per_atom": 2.0, "centre_eV": -1.41, "lower_mark_eV": -5.2, "upper_mark_eV": -0.2}, "Ga 4s": {"electrons_per_atom": 1.2, "centre_eV": -6.01, "lower_mark_eV": -7.4, "upper_mark_eV": -3.5}, "Ga 4p": {"electrons_per_atom": 2.7, "centre_eV": -1.46, "lower_mark_eV": -4.1, "upper_mark_eV": -0.3}}, "states_at_the_fermi_level_per_eV_per_atom": 0.59, "mean_states_per_eV_per_atom_in_ranges_from_the_fermi_level": {"−1.5 to 0 eV": 0.85, "−0.3 to 0 eV": 0.73, "0 to 0.3 eV": 0.56, "0 to 1.5 eV": 0.8}, "shares_at_the_fermi_level_percent": {"Y 4d": 52, "Ga 4p": 30, "Ca 3d": 13, "the rest": 5}, "states_at_the_fermi_level_per_eV_per_atom_of_its_element": {"Ca 3d": 0.38, "Y 4d": 0.77, "Ga 4s": 0.007, "Ga 4p": 0.44}}, "structure": {"cell": {"a": 7.927, "c": 4.108}, "sites": [["Ca", "2a", 0, 0, 0], ["Y", "4h", 0.1741, 0.6741, 0.5], ["Ga", "4g", 0.3814, 0.8814, 0]], "relaxed_in": "r²SCAN", "starting_structure": "a calculated one from the Alexandria database"}, "ground_state": {"method": "r²SCAN", "program": "our DFT code", "energy_above_hull_meV_per_atom": 53, "magnetic_order": "ferromagnetic", "kind_of_order_is_decided_in_this_method": false}, "notes_on_the_results": {"notes": ["Within 1.5 eV of the Fermi level the density of states, per eV and atom and averaged over about 0.1 eV, is highest (1.12) at +0.95 eV. Within 1.5 eV of the Fermi level it is lowest (0.54) at +0.10 eV.", "The remaining notes are on the crystal's structure and ground state.", "DFT often gives a metal weak moments that the real one lacks, so this one's may not be real."]}, "run_times": {"this_property": ["Our DFT code, r²SCAN single point with density of states, 4 runs (10 atoms, 225 k-points, 1,296-point k-mesh for the density of states, spin-polarised): 31 to 43 s each on 16 vCPUs (AMD EPYC), summing to 2.4 min.", "Of these, the runs added for the analysis of the shells (methods run: r²SCAN) used 20 vCPU-minutes.", "Of these, the runs added for the analysis of the Fermi level (methods run: r²SCAN) used 19 vCPU-minutes.", "A calculation may also rest on runs that weren't added for it."]}}